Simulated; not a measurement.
{"formula": "CsLuMnS3", "space_group": "Cmcm", "property": "electric field gradients and quadrupole couplings", "method": {"name": "r²SCAN+rVV10", "program": "dft", "known_error": "In our tests on 74 crystals, none a known magnet or with a U, 83 quadrupole couplings lay typically 10% from the measured ones, but small ones can be far off, and in four salts with nearly degenerate d orbitals Fe's Mössbauer splittings were mostly 1.6 to 3 times too large."}, "notes": ["The gradients are for atoms at rest. Vzz is the tensor's principal value of largest size. A coupling is the size of eQVzz/h, for the isotope's tabulated quadrupole moment Q (Stone, IAEA, INDC(NDS)-0833, 2021). A site's number counts its element's sites in the structure's order.", "Spin–orbit coupling is left out, which can move the gradients at and beside Lu. In our tests it moved some heavy elements' by next to nothing, and Bi's in Bi₂Se₃ by over half.", "The gradients are those of the magnetic state, whose order, uneven filling of the orbitals or slight distortion can give a site a gradient or an asymmetry that the structure's symmetry forbids. Where it makes a site's atoms differ, the largest is given. An NQR line leaves out the hyperfine field of that order, which would split it.", "The remaining notes are on the crystal's structure and ground state.", "Without a U, the gap in r²SCAN+rVV10 of a compound with moments on an open d shell can be several times too narrow.", "r²SCAN+rVV10 can choose the wrong magnetic order, or give one to a crystal that really has none."], "structure": {"cell": {"a": 3.949, "b": 15.287, "c": 10.434}, "sites": [["Cs", "4c", 0, 0.2627, 0.25], ["Lu", "4a", 0, 0, 0], ["Mn", "4c", 0, 0.5415, 0.25], ["S", "4c", 0, 0.9516, 0.25], ["S", "8f", 0, 0.3853, 0.5526]], "relaxed_in": "r²SCAN+rVV10", "starting_structure": "a calculated one, made by putting other elements into a structure from the Materials Project or the Crystallography Open Database and relaxing it with the learned potential PET-OMat"}, "values": {"sites": {"Cs": {"Vzz_1e21_V_per_m2": 8.08, "asymmetry": 0.25, "isotope": "133Cs", "quadrupole_coupling_size_MHz": 0.67, "highest_NQR_line_MHz": 0.143}, "Lu": {"Vzz_1e21_V_per_m2": 9.3, "asymmetry": 0.54, "isotope": "175Lu", "quadrupole_coupling_size_MHz": 785, "highest_NQR_line_MHz": 163}, "Mn": {"Vzz_1e21_V_per_m2": -3.95, "asymmetry": 0.33, "Vzz_axis": "along c", "isotope": "55Mn", "quadrupole_coupling_size_MHz": 31.5, "highest_NQR_line_MHz": 9.27}, "S1": {"Vzz_1e21_V_per_m2": 1.71, "asymmetry": 0.66, "isotope": "33S", "quadrupole_coupling_size_MHz": 2.87, "highest_NQR_line_MHz": 1.54}, "S2": {"Vzz_1e21_V_per_m2": 2.24, "asymmetry": 0.35, "isotope": "33S", "quadrupole_coupling_size_MHz": 3.77, "highest_NQR_line_MHz": 1.92}}}, "ground_state": {"method": "r²SCAN+rVV10", "program": "dft", "energy_above_hull_meV_per_atom": 3, "magnetic_order": "antiferromagnetic"}, "notes_on_the_results": {"notes": ["By Löwdin's projections, Mn's d orbitals hold 5.41 electrons, and dxy + dx²−y² − (dxz + dyz)/2 − dz² is −0.03, with z along the axis of Vzz. These counts move charge from anions to cations, so they compare only between sites with like neighbours, and to about 0.03 electron. A positive imbalance makes Vzz more positive, but uneven p orbitals, which aren't counted, often outweigh it."]}, "run_times": {"this_property": ["r²SCAN+rVV10 single point with electric field gradients (24 atoms, 60 k-points, spin-polarised): 36 s on 16 vCPUs (AMD EPYC).", "r²SCAN+rVV10 single point (24 atoms, 60 k-points, spin-polarised): 56 s on 16 vCPUs (AMD EPYC).", "Together these used 25 vCPU-minutes."]}}